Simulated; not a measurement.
{"title": "InCH₃(g) → InCH₃*, on InN(11-20)", "sort": "adsorption of a growth species", "process": "epitaxy on InN from the vapour, or its doping, pretreatment or contamination", "equation": "InCH₃(g) → InCH₃*", "surface": "InN(11-20): the unreconstructed a-plane. It is clean. In the equation, * marks a group on the surface.", "molecules": ["monomethylindium"], "series": [{"series": "adsorption of a growth species, as the crystal changes (reaction: InCH₃(g) → InCH₃*; face: (11-20); cover: none)", "what_changes": "the crystal", "here": "InN"}, {"series": "adsorption of a growth species, as the reaction changes (crystal: InN; face: (11-20); cover: none)", "what_changes": "the reaction", "here": "InCH₃(g) → InCH₃*"}, {"series": "adsorption of a growth species, as the face changes (reaction: InCH₃(g) → InCH₃*; crystal: InN; cover: none)", "what_changes": "the face", "here": "(11-20)"}], "method": {"slab": "The slab has 5 atomic layers, and was built at the bulk's r²SCAN+rVV10 lattice constants. Its lowest layer is held, as is the underside's ending of H. The top's reconstruction and cover were chosen, and weren't tested against others. For this record DFT relaxed all but the 32 held atoms of the slab's 96 (In₄₀N₄₀H₁₆), in a periodic cell of 12.25 by 11.41 Å at 90° (1.40 nm²) that is 25 Å high.", "dft": "Plane-wave PAW DFT in our DFT code, with a cutoff of 510 eV (around which the plane waves fade out), a 2×2 mesh of k-points shifted from Γ by 0.5 and 0.5 of a step, Gaussian smearing of 0.02 eV and a dipole correction. Each gas is one molecule in a box, at the same cutoff. Structures were converged on r²SCAN+rVV10's own forces, to 0.03 eV/Å unless a doubt says otherwise, by our optimiser, in which a learned potential only chooses the next point. Each energy is then a single point with a search for lower electronic states, magnetic ones included. The values in HSE06-D3(BJ), rev-vdW-DF2, RPBE and ωB97M-V are such single points on r²SCAN+rVV10's structures, and not those methods' own minima or saddles. RPBE has no dispersion term, so can put a state that dispersion binds, as it does a large adsorbed molecule, far too high.", "search": "Where a state's sites or forms were searched, that was done with the potential PET-MAD (PET-MAD-S 1.6, learned from r²SCAN without spin), with D3(BJ) added. DFT relaxed the lowest few, and its lowest is given, passing over any that were seen to have split or swapped atoms. A lower form may exist."}, "known_errors": ["This sort of step hasn't been checked against measurements. Where 17 of our saddles' energies from the gas were set against experiments, mostly for small molecules on silicon and metals, r²SCAN+rVV10 was off by 0.38 eV on average (70% of their mean size), and too low in 16. On the same structures the error was 0.30 eV (55%) in rev-vdW-DF2, 0.28 eV (51%) in RPBE.", "On our structures, mostly of non-metals, VASP's single points repeated 133 of r²SCAN+rVV10's barriers to 0.008 eV on average (1% of their mean size), and 159 reaction energies to 0.012 eV (1%). A finer k-mesh moved such values by under 0.01 eV on average (under 1%), and by 0.17 eV at most.", "Energies are electronic ones, extrapolated to no smearing, with no zero-point, thermal or entropy terms and no spin–orbit coupling. They hold for this slab and coverage, and the slab's size wasn't varied for this case."], "values": [{"quantity": "adsorption energy", "definition": "The energy with the molecule in the lowest place that was found, less that of the surface and the molecule apart, so it's negative where it binds. No path from the gas was calculated.", "eV": {"r²SCAN+rVV10": -2.5, "HSE06-D3(BJ)": -2.48, "rev-vdW-DF2": -2.07, "RPBE": -1.25, "ωB97M-V": -2.4}, "agreement": "The slab's 4 methods with dispersion agree on the sign, and span 0.43 eV, or 17% of r²SCAN+rVV10's value. RPBE, without dispersion, has the same sign as r²SCAN+rVV10."}], "states": {"about": "All of these are r²SCAN+rVV10's, unless a key names another method. An atom's number is its place in the cell, and a bonded neighbour is any atom within about 1.3 times the sum of the covalent radii, which at a saddle can be a mere contact. A slab's gap and edges are those of the whole thin slab at its k-points, surface states and underside included, so they aren't the material's own. Those points omit Γ, so they can overstate even the slab's gap, and serve only to compare states. Where a molecule has no bound empty level, its LUMO is a state of its box. The dipole is the whole cell's, and is positive where its positive end is on top.", "each": [{"state": "the surface", "formula": "In₄₀N₄₀H₁₆", "forms_relaxed_by_dft": 1, "gap_eV": {"r²SCAN+rVV10": 1.49, "HSE06-D3(BJ)": 2.12}, "band_edges_from_the_vacuum_eV": {"r²SCAN+rVV10": {"highest_filled": -5.56, "lowest_empty": -4.07}, "HSE06-D3(BJ)": {"highest_filled": -5.89, "lowest_empty": -3.77}}, "dipole_e_Å": 0.4}, {"state": "InCH₃ in the gas", "formula": "InCH₃", "bonded_neighbours_Å": {"In1": "C2 2.23", "C2": "H4 1.09, H5 1.09, H3 1.09, In1 2.23"}, "bader_charges_e": {"In1": 0.51, "C2": -0.44}, "homo_lumo_gap_eV": {"r²SCAN+rVV10": 2.76, "HSE06-D3(BJ)": 3.22}}, {"state": "InCH₃ on the surface", "formula": "In₄₁CH₁₉N₄₀", "forms_relaxed_by_dft": 4, "bonded_neighbours_Å": {"In97": "C98 2.20, N7 2.28, In13 2.81, In9 3.41", "C98": "H101 1.09, H100 1.10, H99 1.10, In97 2.20"}, "bader_charges_e": {"In97": 0.78, "C98": -0.44}, "gap_eV": {"r²SCAN+rVV10": 1.24, "HSE06-D3(BJ)": 1.77}, "band_edges_from_the_vacuum_eV": {"r²SCAN+rVV10": {"highest_filled": -4.94, "lowest_empty": -3.71}, "HSE06-D3(BJ)": {"highest_filled": -5.19, "lowest_empty": -3.42}}, "dipole_e_Å": 0.64, "positions_Å": "N7 5.00 5.10 14.56; In9 0.82 5.84 14.34; In13 5.10 8.66 14.65; In97 3.78 6.50 15.88; C98 2.33 5.09 16.74; H99 2.07 4.23 16.10; H100 2.87 4.66 17.60; H101 1.43 5.56 17.14"}]}, "run_times": ["relaxations with the learned potential PET-MAD and D3(BJ) (101 atoms): 174 s on 8 vCPUs (AMD EPYC).", "r²SCAN+rVV10 relaxation in our DFT code, with the learned potential PET-MAD choosing the steps, 5 runs (96 to 101 atoms): 134 to 255 s each on 16 vCPUs (AMD EPYC, Intel Xeon, Intel Xeon 6975P-C).", "r²SCAN+rVV10 single point in our DFT code, with a search for lower electronic states, 5 runs (96 to 101 atoms): 123 to 194 s each on 16 vCPUs (AMD EPYC).", "rev-vdW-DF2 single point in our DFT code, with a search for lower electronic states, 2 runs (96 to 101 atoms): 99 to 373 s each on 16 vCPUs (Intel Xeon).", "RPBE single point in our DFT code, with a search for lower electronic states, 2 runs (96 to 101 atoms): 85 to 104 s each on 16 vCPUs (AMD EPYC).", "HSE06-D3(BJ) single point in our DFT code, with a search for lower electronic states, 2 runs (96 to 101 atoms): 624 to 1,408 s each on 16 vCPUs (AMD EPYC, Intel Xeon).", "ωB97M-V single point in our DFT code, with a search for lower electronic states, 2 runs (96 to 101 atoms): 2,466 to 2,754 s each on 16 vCPUs (AMD EPYC).", "r²SCAN+rVV10 relaxation of a molecule in our DFT code, with the learned potential PET-MAD choosing the steps (5 atoms): 15 s on 8 vCPUs (AMD EPYC).", "r²SCAN+rVV10 single point of a molecule in our DFT code, with a search for lower electronic states (5 atoms): 22 s on 8 vCPUs (AMD EPYC).", "rev-vdW-DF2 single point of a molecule in our DFT code, with a search for lower electronic states (5 atoms): 11 s on 8 vCPUs (AMD EPYC).", "RPBE single point of a molecule in our DFT code, with a search for lower electronic states (5 atoms): 6 s on 8 vCPUs (AMD EPYC).", "HSE06-D3(BJ) single point of a molecule in our DFT code, with a search for lower electronic states (5 atoms): 13 s on 8 vCPUs (AMD EPYC).", "ωB97M-V single point of a molecule in our DFT code, with a search for lower electronic states (5 atoms): 35 s on 8 vCPUs (AMD EPYC)."]}